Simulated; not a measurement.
{"film": "amorphous In–Zn oxide (In:Zn = 1:2)", "defect": "one H in an oxygen vacancy", "series": "Single H atoms in oxygen vacancies in amorphous In–Zn oxide (In:Zn = 1:2), from site to site", "method": "Plane-wave PAW DFT in our DFT code, at the one k-point (¼, ¼, ¼) and at the film's own fixed lattice. r²SCAN found the structures, with the middle of a smooth cutoff at 330 eV in the searches and then at 540 eV. HSE06, DD-PBE0 and HISS are single points at those structures, at 510 eV. DD-PBE0 has 1/ε∞ = 0.249 of exact exchange, by the film's calculated ε∞, and HISS is a double range-separated hybrid. An even number of electrons was relaxed without spin, and then tested for a lower magnetic state in r²SCAN, but in the hybrids only at saddles with a narrow gap. \"HSE06, relaxed\" is no single point, but has each structure converged again in HSE06. At each charge DFT relaxed starting structures about the site, and for a full shell that stayed there a learned potential proposed more. The lowest form at the site was taken, which needn't be the lowest in the cell. Where hops were searched, it then settled, step by step, into any lower minimum that it reaches with its electrons kept, either over less than 0.2 eV or, if that minimum is no hop away, by a way no higher than its lowest hop. Values are for the settled form unless they say otherwise. Only forms with the H on metal were searched, and a hydroxyl beside trapped electrons may lie lower. Further electrons count as the defect's if a metal within 4.2 Å of the H has a good share of them, so their trap may be a new bond beside it. Some starts at −1 moved metals or an O by 1 to 3 Å to make room for one, and how fast such a form arises is unknown. The learned potential followed up only the first round of those starts, and only where that gave a new or lower form. A formation energy has the Fermi level at the conduction edge, counts O from ½O₂ and H from ½H₂ at rest, and has Kumagai and Oba's correction for a charge's images. A level (q/q′) is the Fermi level at which those charges tie. Levels are counted from the same method's conduction edge in the perfect cell, with its atoms at rest, so a negative one is in the gap and a positive one in the band. That edge is at Γ, from a 2×2×2 mesh. Electrons that spread over more than a quarter of the atoms are the band's, and give no value. Atoms' shares and charges, lengths and harmonic wavenumbers are r²SCAN's. A free energy adds the ideal gas and three modes for each atom that comes or goes, and no other change in the film's vibrations or edges. To see whether the glass itself had relaxed, each full shell's form was undone, with any missing O put back in the best of up to 25 holes. A form one hop away wasn't, and may include such a gain. It's the end of one of the lowest few hops, and others may end lower. In, Ga and Zn count as bonded to O within 2.65, 2.35 and 2.5 Å, and to H within 2.45, 2.2 and 2.25. A bond to O is broken or made if it passes that by 0.15 Å on both sides. Coordinates are in Å from the O, the vacant site, the H or the middle of two H.", "film's_making": "The film is modelled by 7 cubic, periodic and stoichiometric cells of 156 atoms, with no surface and no hydrogen of their own. A learned potential cooled each from a melt, at 10 K/ps from 1,900 to 700 K, at no pressure. 1 more of this film's cells was dropped for beginning to crystallise. r²SCAN relaxed the cells to zero pressure, though a cube keeps a shear stress of about 1 GPa, and aged them: it put a vacancy (neutral, and +2) or a proton at each O, or a hydride beside each metal atom, relaxed, undid that and relaxed again, and kept any form that was over 0.04 eV lower with no O–O or metal–metal bond. A wider search can still find lower ones. A sputtered or ALD film isn't made so, and its structure may differ.", "known_errors": "At 34 sites r²SCAN's search was repeated with twice the effort and another seed. Of their 60 forms, 49 kept their energy within 0.05 eV. Seven came out lower, by up to 0.4 eV (about 30% of r²SCAN's gap), and four higher, by up to 0.75. Forms in five compositions were relaxed again in cells eight times as large, in r²SCAN at the lower cutoff and with no new search. Some bare vacancies then gave their electrons to the band, and fell by 0.4 to 1.5 eV (30% of r²SCAN's gap or more), so the small cell can hold forms that a film wouldn't. They were all three neutral ones whose filled level lay within 0.3 eV of the conduction edge, three of 13 from there to 0.7, and seven of nine at +1 within 0.6, but none of 13 deeper forms. With electrons kept at the defect, 39 levels moved by 0.05 eV (root mean square; 4% of that gap), and 81 formation energies by 0.06, but 20 others, in which more than five atoms move over 0.5 Å, by 0.18 (15%). At the same structures, 16 r²SCAN levels differed in VASP by 0.04 eV, and 40 formation energies by 0.07 (root mean squares; 3 and 5% of the gap). From each method's conduction edge, 29 levels lay on average 0.57 eV higher in r²SCAN than in the RPA with G₀W₀'s edge, and 0.40 higher in HSE06 (19 and 14% of G₀W₀'s gap). DD-PBE0's and HISS's differed from the RPA's by 2 and 5% of it (root mean squares), though their gaps are 17% wider. Those tests were made before starts that rearrange the film were added at −1. With about twice the starts, that form's energy then stayed within 0.05 eV at 11 of 16 sites, fell at two, by up to 0.7 eV (about half of r²SCAN's gap), and rose at three, by up to 0.5. In cells eight times as large, 20 forms with two electrons trapped beside one H were relaxed again too. Five of the nine whose filled level lay over r²SCAN's conduction edge or within 0.3 eV of it gave them to the band, but none of 11 deeper ones. With their electrons kept, their levels moved by 0.05 eV (root mean square; 3% of r²SCAN's gap). ", "lab_check": "We found no measured thermodynamic level or formation energy of this defect in an amorphous film, so those and their trends with composition are unchecked. In crystalline ZnO, r²SCAN makes H on an O site a shallow donor, as is observed. Five of hydrogen's harmonic wavenumbers in crystalline ZnO and In₂O₃ were 5.3% from measured ones in r²SCAN (root mean square, with the stretches' anharmonicity taken out), which just misses our bar of 5%. This defect's two were 8% low and 5% high. HSE06's gap of amorphous InGaZnO₄ is 21% under measured ones, and DD-PBE0's and HISS's are 8 to 9% over.", "cell": {"atoms": "In24 Zn48 O84", "side_Å": 12.46, "film's_density_g/cm³": 6.17}, "site": "cell 1, site 143 (In2Zn2), an O that was chosen at random, apart from its cell's others", "that_O_in_the_perfect_film": {"its_metals_(and_how_many_O_each_has)": "Zn at 1.99 Å (4 O), Zn at 1.99 Å (5 O), In at 2.11 Å (5 O), In at 2.23 Å (6 O)", "Bader_charge_e": -1.28, "electron's_potential_energy_over_the_mean_at_O_eV": 0.17, "atoms_within_3.5_Å_xyz": "O 0.00 0.00 0.00; Zn -0.77 -0.09 -1.83; Zn -0.01 1.72 1.01; In -1.03 -1.80 0.40; In 2.09 -0.49 0.59; O 2.05 1.58 0.86; O -0.89 -2.05 -1.82; O -1.37 -1.08 2.36; O 1.54 -2.53 0.28; O 0.11 1.41 -2.68; O -2.07 1.77 1.46; O 2.70 -0.75 -1.68; O -3.13 -1.25 0.43; Zn 0.02 -0.18 3.45; O -0.13 3.47 0.19; O 1.73 -0.98 2.87"}, "cell's_gap_eV": {"r²SCAN": 0.96, "HSE06": 2.05, "DD-PBE0": 2.73, "HISS": 2.94, "HSE06, relaxed": 2.13}, "calculated_static_permittivity_in_the_correction": 14.1, "charges": [{"charge": "+1", "starting_structures": "24", "hydrogen_is": "H on metal", "hydrogen": [{"nearest_O_Å": 2.774, "its_metals": "Zn at 1.75 Å (3 O), Zn at 2.06 Å (4 O), In at 2.13 Å (5 O)", "Bader_charge_e": -0.48}], "from_the_chosen_site_Å": 0.39, "film's_change": {"furthest_move": "O by 0.25 Å"}, "atoms_within_3.5_Å_xyz": "H 0.00 0.00 0.00; Zn -0.53 -0.18 -1.66; Zn 0.37 1.66 1.17; In -0.66 -1.97 0.46; O -1.63 1.62 1.56; O 2.31 1.29 0.84; O -0.51 -2.15 -1.71; In 2.60 -0.73 0.78; O 0.44 1.25 -2.51; O -0.93 -1.21 2.40; O 1.67 -2.55 0.36; O -2.76 -1.39 0.54; Zn -2.57 -0.10 2.00; O -2.38 -0.39 -2.37; O 0.33 3.37 0.30", "H's_wavenumbers_cm⁻¹": [1144, 885, 623], "formation_energy_eV": {"r²SCAN": 2.81, "HSE06": 2.86, "DD-PBE0": 3.16, "HISS": 3.53, "HSE06, relaxed": 2.88}, "of_which_the_images'_correction_in_r²SCAN_eV": 0.11, "to_add_for_a_free_energy_eV": {"for its O, against 0.2 bar of O₂": {"100 °C": -0.39}, "for its H, against 0.05 bar of H₂": {"100 °C": 0.28}, "note": "Those two gases can't be in equilibrium together. In H₂, water sets a far lower potential for O, which wasn't calculated."}}, {"charge": "0", "starting_structures": "3, of which 3 gave electrons to the conduction band", "no_form": "r²SCAN found none here, and the hybrids weren't tried."}, {"charge": "−1", "starting_structures": "58, of which 54 gave electrons to the conduction band and 1 trapped their charge elsewhere in the film", "hydrogen_is": "H on metal", "hydrogen": [{"nearest_O_Å": 2.392, "its_metals": "Zn at 1.62 Å (3 O), Zn at 1.94 Å (4 O)", "Bader_charge_e": -0.47}], "trapped_electrons": {"of_the_highest_filled_level": "In with 4 O has 16% (and gains 0.57 e), In with 5 O has 15% (and gains 0.49 e)", "closest_of_those_metals": "In–In at 2.93 Å, against 3.39 in the perfect film"}, "from_the_chosen_site_Å": 1.38, "film's_change": {"furthest_move": "O by 0.90 Å", "move_over_0.5_Å": "1 O", "bonds_made": "1 Zn–O"}, "atoms_within_3.5_Å_xyz": "H 0.00 0.00 0.00; Zn 0.00 -0.76 -1.43; Zn 0.96 0.96 1.39; O -1.07 1.04 1.87; In 0.16 -2.42 0.82; Zn -1.89 1.71 0.28; O 1.13 0.54 -2.36; O 0.88 2.68 0.51; O -2.03 -2.04 0.79; Zn -1.96 -0.71 2.23; O -1.19 2.41 -1.46; O -1.83 -1.06 -2.25; O 0.14 -2.71 -1.50; In 1.03 2.52 -1.52; O 2.89 0.58 1.12; O -3.17 0.55 -0.64; O -0.40 -1.74 2.80; Zn -3.04 -1.45 -0.73", "H's_wavenumbers_cm⁻¹": [1608, 628, 527], "trapped_electrons'_Kohn–Sham_level_eV": {"r²SCAN": 0.42, "HSE06": -0.01, "DD-PBE0": -0.64, "HISS": -0.4, "HSE06, relaxed": -0.27}, "formation_energy_eV": {"r²SCAN": 5.13, "HSE06": 4.78, "DD-PBE0": 4.51, "HISS": 4.91, "HSE06, relaxed": 4.73}, "of_which_the_images'_correction_in_r²SCAN_eV": 0.07, "to_add_for_a_free_energy_eV": {"for its O, against 0.2 bar of O₂": {"100 °C": -0.39}, "for its H, against 0.05 bar of H₂": {"100 °C": 0.28}, "note": "Those two gases can't be in equilibrium together. In H₂, water sets a far lower potential for O, which wasn't calculated."}}], "level_(+1/−1)_from_the_conduction_edge_eV": {"r²SCAN": 1.16, "HSE06": 0.96, "DD-PBE0": 0.67, "HISS": 0.69, "HSE06, relaxed": 0.92}, "stable_charge_at_the_conduction_edge,_before_any_hop": {"r²SCAN": "+1", "HSE06": "+1", "DD-PBE0": "+1", "HISS": "+1", "HSE06, relaxed": "+1"}, "those_methods_agree_on_it": true, "formation_energy_of_this_site's_vacancy_with_no_H,_before_any_settling_elsewhere,_by_charge_eV": {"+2": {"r²SCAN": 2.87, "HSE06": 3.24, "DD-PBE0": 3.85, "HISS": 4.45, "HSE06, relaxed": 3.28}, "0": {"r²SCAN": 3.77, "HSE06": 3.66, "DD-PBE0": 3.71, "HISS": 4.3, "HSE06, relaxed": 3.58}}, "energy_of_filling_it_from_H₂,_for_each_H,_with_electrons_at_the_conduction_edge_eV": {"from charge 0 to +1": {"r²SCAN": -0.96, "HSE06": -0.81, "DD-PBE0": -0.55, "HISS": -0.77, "HSE06, relaxed": -0.7}, "from charge +2 to +1": {"r²SCAN": -0.06, "HSE06": -0.39, "DD-PBE0": -0.69, "HISS": -0.92, "HSE06, relaxed": -0.39}}, "notes": ["At charge −1, in r²SCAN, HSE06 and relaxed HSE06, the highest filled level lies over the conduction edge or within 0.3 eV of it, so in a larger cell the band may take its electrons.", "At charge −1, a start whose charge was trapped further off, and so doesn't count as this defect's, lay 0.7 eV lower in the search."], "note_on_the_runs": "A run of rough relaxations has up to four, with the time of all and the steps of the longest.", "run_times": ["rough r²SCAN relaxations of a search, in our DFT code, 12 runs (156 atoms): 26 to 289 s each on 8 vCPUs (AMD EPYC).", "relaxations with a learned potential, and not DFT (156 atoms): 7 s on one shared H100.", "rough r²SCAN relaxations of a search, in our DFT code, 16 runs (156 atoms): 84 to 2,624 s each on 4 vCPUs (AMD EPYC, Intel Xeon).", "r²SCAN relaxation and single point, in our DFT code, 2 runs (156 atoms): 122 to 181 s each on 8 vCPUs (AMD EPYC).", "single points in HSE06, DD-PBE0, HISS, with the search for lower states, in our DFT code, 2 runs (156 atoms): 34 to 81 s each on one H200.", "HSE06 relaxation and single point, in our DFT code, 2 runs (156 atoms): 18 to 23 s each on one H200.", "r²SCAN force constants by finite differences, in our DFT code, 3 runs (156 atoms): 123 to 175 s each on 8 vCPUs (AMD EPYC).", "single points in HSE06, DD-PBE0, HISS, with the search for lower states, in our DFT code (156 atoms): 40 s on one H100.", "HSE06 relaxation and single point, in our DFT code (156 atoms): 21 s on one H100.", "the molecule O₂ in each method, in our DFT code (2 atoms): 65 s on one H200.", "the molecule H₂ in each method, in our DFT code (2 atoms): 80 s on one H200.", "rough r²SCAN relaxations of a search, in our DFT code (156 atoms): 11 s on one H200.", "r²SCAN relaxation and single point, in our DFT code (156 atoms): 20 s on one H200.", "single points in r²SCAN, HSE06, DD-PBE0, HISS, with the search for lower states, in our DFT code (156 atoms): 101 s on one H200.", "single points in HSE06, with the search for lower states, in our DFT code (156 atoms): 31 s on one H200."]}